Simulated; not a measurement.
{"formula": "BaLaMn2O6", "space_group": "P4/mmm", "property": "magnetic moments under pressure", "method": {"name": "r²SCAN+U (U = 1.7 eV on Mn), from cells of slightly less and more volume with the shape and atoms relaxed, at 0 K", "program": "dft", "known_error": "In our tests of r²SCAN on three strongly magnetic metals, the net moment's fall with pressure was within 12% of the measured one in two of them, but three times too small in YFe₂, and in 29 crystals whose d ln m/d ln V was 1 or more, another meta-GGA found no magnetic order in half, and typically differed by a factor of two in the rest."}, "notes": ["The remaining notes are on the crystal's structure and ground state.", "r²SCAN+U can choose the wrong magnetic order, or give one to a crystal that really has none."], "caution": "The crystal's structure or ground state is in some doubt; see the notes after the results.", "values": {"log_moment_slope_with_log_volume": 0.49, "hydrostatic_bulk_modulus_GPa": 174}, "structure": {"cell": {"a": 3.914, "c": 7.815}, "sites": [["Ba", "1a", 0, 0, 0], ["La", "1b", 0, 0, 0.5], ["Mn", "2h", 0.5, 0.5, 0.252], ["O", "1c", 0.5, 0.5, 0], ["O", "1d", 0.5, 0.5, 0.5], ["O", "4i", 0, 0.5, 0.2691]], "relaxed_in": "r²SCAN+U (U = 1.7 eV on Mn)", "starting_structure": "a calculated one from the Materials Project"}, "ground_state": {"method": "r²SCAN+U", "program": "dft", "energy_above_hull_meV_per_atom": 0, "magnetic_order": "ferromagnetic"}, "notes_on_the_results": {"notes": ["With 2% less and more volume (steps of 0.02 in ln V), and the shape and atoms relaxed, in the same magnetic order, the pressure changes by +3.66 and −3.31 GPa, which is a bulk modulus of 174 GPa. Each 1% of volume changes a by 0.33% and c by 0.34%.", "The integral of the spin density's size, which is 0.79 μB per atom, changes by −0.95% when squeezed and by +1.02% when stretched, so d ln m/d ln V is 0.49. The net moment doesn't change.", "The remaining notes are on the crystal's structure and ground state.", "The Mn ions lie on a symmetry axis and, by a rough count from the net moment, may have their d level partly filled, and no run started from a Jahn–Teller distortion that alternates from ion to ion. So r²SCAN+U could have missed a gap that needs such a distortion, or an order of the orbitals or charges.", "The crystal comes out as a metal with its U, which suits insulators: a U favours moments, and an order of charges or orbitals that would open a gap can be missed."]}, "run_times": {"this_property": ["r²SCAN+U relaxation in a fixed cell, 5 runs (10 atoms, 810 k-points, spin-polarised): from 17 s (2 steps) to 27 s (3 steps) on 16 vCPUs (AMD EPYC), summing to 1.8 min."]}}